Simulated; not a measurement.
{"formula": "Ba4RhI2Cl", "space_group": "P2/m", "property": "relaxed structure and formation energy", "method": {"name": "r²SCAN+rVV10", "program": "dft"}, "notes": ["A learned potential took the relaxation's first steps, and DFT finished it. No distortion of lower symmetry was looked for, except any that an order of spins or orbitals brings, so the crystal may be unstable against one.", "The values with spin–orbit coupling rest on a further run, with no atom moved. All the others leave it out.", "The hull is built from a list of measured and predicted phases of these elements, in the same method. Most of those were relaxed by a learned potential and then loosely by DFT, which in a few left the potential's cell as it was.", "In our tests the cohesive energies of 22 transition metals missed by 0.4 eV per atom on average, and a compound carries its elements' errors in proportion.", "The states at the Fermi level are averaged over about 0.1 eV.", "A label such as Ba1 counts that element's sites, in the structure's order.", "The formation energy is relative to bcc Ba, fcc Rh, solid I₂ and Cl₂ molecules.", "Our list of phases has no other structure of this formula, so none was compared."], "structure": {"cell": {"a": 8.071, "b": 4.508, "c": 8.709, "beta": 105.06}, "sites": [["Ba", "2m", 0.2329, 0, 0.7937], ["Ba", "2n", 0.2224, 0.5, 0.2025], ["Rh", "1a", 0, 0, 0], ["I", "1f", 0, 0.5, 0.5], ["I", "1g", 0.5, 0, 0.5], ["Cl", "1e", 0.5, 0.5, 0]], "relaxed_in": "r²SCAN+rVV10", "before_relaxation": {"source": "a calculated one from the Alexandria database", "space_group": "P2/m", "cell": {"a": 8.338, "b": 4.579, "c": 8.886, "beta": 104.82}, "sites": [["Ba", "2m", 0.231, 0, 0.7922], ["Ba", "2n", 0.2175, 0.5, 0.1995], ["Rh", "1a", 0, 0, 0], ["I", "1f", 0, 0.5, 0.5], ["I", "1g", 0.5, 0, 0.5], ["Cl", "1e", 0.5, 0.5, 0]]}}, "values": {"formation_energy_eV_per_atom": -1.449, "energy_above_hull_meV_per_atom": 32, "cohesive_energy_eV_per_atom": 3.82, "band_gap_eV": 0.0, "states_at_fermi_level_per_eV_per_atom": 0.62, "unenhanced_sommerfeld_coefficient_mJ_per_K2_per_mol_of_atoms": 1.47, "density_g_per_cm3": 5.11, "volume_Å3_per_atom": 38.25, "magnetic_order": "none", "formation_energy_with_spin_orbit_eV_per_atom": -1.441, "band_gap_with_spin_orbit_eV": 0.0, "states_at_fermi_level_with_spin_orbit_per_eV_per_atom": 0.62, "dimensions_of_bonding": 3, "is_polar": false, "nearest_neighbours_Å": {"Ba–Rh": 2.92, "Ba–Cl": 3.19, "Ba–I": 3.51}, "neighbours": {"Ba1": "1 Rh at 2.92 Å, 2 Cl at 3.31 Å and 3 I (2 at 3.56 and 1 at 3.75 Å)", "Ba2": "2 Rh at 3.13 Å, 1 Cl at 3.19 Å and 3 I (1 at 3.51 and 2 at 3.71 Å)", "Rh": "6 Ba (2 at 2.92 and 4 at 3.13 Å) [octahedron]", "I1": "6 Ba (2 at 3.51 and 4 at 3.56 Å)", "I2": "6 Ba (4 at 3.71 and 2 at 3.75 Å)", "Cl": "6 Ba (2 at 3.19 and 4 at 3.31 Å)"}, "lowest_mixture_of_other_formulas": [{"formula": "Ba6Rh2I3Cl", "space_group": "C2/m", "share_of_atoms": 0.618, "formation_energy_eV_per_atom": -1.316, "structure_is_from": "Alexandria"}, {"formula": "BaICl", "space_group": "Pnma", "share_of_atoms": 0.221, "formation_energy_eV_per_atom": -2.617, "structure_is_by_analogy": true}, {"formula": "Ba6Rh", "space_group": "Pnma", "share_of_atoms": 0.103, "formation_energy_eV_per_atom": -0.14, "structure_is_from": "Alexandria"}, {"formula": "Ba4RhI3", "space_group": "P2/c", "share_of_atoms": 0.059, "formation_energy_eV_per_atom": -1.292, "structure_is_from": "Alexandria"}], "energy_above_that_mixture_meV_per_atom": 32}, "notes_on_the_results": {"notes": ["Through its 3 I and 2 Cl, Ba1 shares edges with 8 Ba, and corners with 9 Ba (Ba–Cl/I–Ba 75 to 180°). Through its 3 I and 1 Cl, Ba2 shares edges with 5 Ba, and corners with 10 Ba (Ba–Cl/I–Ba 75 to 180°). That count leaves out Rh.", "No lower state came from starting with parallel or opposed spins. The first, coarse run had moments, which died in the relaxation."], "on_the_method": {"known_error": "On compounds with a large volume per atom in our tests, it missed measured formation enthalpies by 0.06 eV per atom and volumes by 1.7% on average. Its competing phases and elements may have used any of our builds. Put on one zero, their energies agreed within 0.13 meV per atom in nine of ten, but about one magnetic run in fifty ended in another state."}}, "run_times": {"relaxation_and_ground_state": ["The learned potential PET-MAD, first guess at the structure, which DFT may not use (8 atoms): 17 s on 4 vCPUs (AMD EPYC).", "r²SCAN+rVV10 single point, 5 runs (8 atoms): from 18 s (120 k-points, light settings) to 32 s (32 k-points, spin-polarised) on 4 vCPUs (Intel Xeon), summing to 1.8 min.", "r²SCAN+rVV10 single point, 5 runs (spin-polarised, light settings): from 8 s to 28 s (both of those: 16 atoms, 60 k-points) on 16 vCPUs, summing to 84 s.", "r²SCAN+rVV10 relaxation, 2 runs (8 atoms): 13 s (288 k-points, 5 steps) and 63 s (120 k-points, spin-polarised, 6 steps) on 16 vCPUs.", "r²SCAN+rVV10 single point with band energies (8 atoms, 150 k-points, bands at 228 k-points): 20 s on 16 vCPUs (Intel Xeon).", "r²SCAN+rVV10 single point with density of states (8 atoms, 72 k-points, 576-point k-mesh for the density of states): 6 s on 16 vCPUs (AMD EPYC).", "r²SCAN+rVV10+SOC single point with density of states (8 atoms, 72 k-points, 576-point k-mesh for the density of states): 62 s on 16 vCPUs (Intel Xeon).", "Together these used 74 vCPU-minutes."]}}